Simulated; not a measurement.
{"formula": "Cs2YbFe(CN)6", "space_group": "Fm-3m", "property": "orbital make-up of the electronic states", "method": {"name": "r²SCAN, with Löwdin's projections of the states", "program": "our DFT code", "known_error": "In our tests on 61 crystals, our DFT code and VASP agreed within 0.05 eV on a centre and 1 point on a share nine times in ten, but another choice of orbitals often changes a share by 10 to 60% of itself, and typically moves a centre by 0.1 eV, or by 0.3 for an early metal's d and 0.7 for a metal's p."}, "notes": ["Our DFT code projects the states on free atoms' orbitals, made orthogonal by Löwdin's method, and our own script averages over energy, so counts and shares are approximate.", "A shell's centre is the mean energy of the middle 80% of its filled states, over all its element's atoms, and its marks are the means around their 10% and 90% points. Its count includes its share of the bonds, so a formally empty shell has one too.", "What a shell has below the lowest energy that is counted, as in the 2s bands of N, O and F, is left out, so its count can be short.", "Energies are from the valence-band top, and states are counted down to −12 eV, or −17 for Cs 5p. A shell may have gaps between its marks, so its centre is a mean and needn't be a level. Weight in a distant band can pull a mark far out, and the centre too.", "The shares of the highest filled and the lowest empty state are means over any states that are degenerate with them. Those within 0.3 eV can differ, since a flatter band nearby can outweigh that state.", "The rest of the states lies in shells that aren't named, such as most elements' outer s, or in no orbital, as between the atoms. Most metals' empty p shells aren't projected on, so their neighbours' counts and shares take in part of that weight.", "The empty d shell of Cs isn't projected on, so the other atoms' shares take in part of that weight.", "The d shell of Yb is wide enough to take in part of the neighbours' states, so its weight in the filled states can be too high.", "These states are calculated without spin–orbit coupling, which would split Cs 5p and Yb 4f.", "The remaining notes are on the crystal's structure and ground state.", "r²SCAN binds trivalent Yb too weakly, by about 0.6 eV for each Yb atom beyond its usual error, and divalent YbCl₂ by 0.4, in our tests against measurement.", "r²SCAN puts ytterbium's filled 4f states too high, so the real gap may be much wider than r²SCAN's.", "With spin–orbit coupling a gap in r²SCAN is usually too narrow, so it needn't be nearer the real one than the gap without."], "structure": {"cell": {"a": 10.825}, "sites": [["Cs", "8c", 0.25, 0.25, 0.25], ["Yb", "4a", 0, 0, 0], ["Fe", "4b", 0.5, 0.5, 0.5], ["C", "24e", 0.327, 0, 0], ["N", "24e", 0.2188, 0, 0]], "relaxed_in": "r²SCAN", "starting_structure": "a calculated one from the Open Quantum Materials Database"}, "values": {"filled_shells": {"Cs 5p": {"electrons_per_atom": 6.0, "centre_eV": -11.24, "lower_mark_eV": -11.3, "upper_mark_eV": -11.2}, "Yb 5d": {"electrons_per_atom": 1.1, "centre_eV": -7.49, "lower_mark_eV": -9.9, "upper_mark_eV": -5.2}, "Yb 4f": {"electrons_per_atom": 13.8, "centre_eV": -0.03, "lower_mark_eV": -0.1, "upper_mark_eV": 0.0}, "Fe 3d": {"electrons_per_atom": 6.8, "centre_eV": -4.73, "lower_mark_eV": -8.5, "upper_mark_eV": -3.4}, "C 2p": {"electrons_per_atom": 2.4, "centre_eV": -7.03, "lower_mark_eV": -9.2, "upper_mark_eV": -5.7}, "N 2p": {"electrons_per_atom": 3.7, "centre_eV": -6.78, "lower_mark_eV": -9.1, "upper_mark_eV": -5.0}}, "shares_within_0.3_eV_of_the_valence_band_top_percent": {"Yb 4f": 98, "C 2p": 1}, "shares_within_0.3_eV_of_the_conduction_band_bottom_percent": {"C 2p": 45, "Yb 5d": 26, "N 2p": 13, "Fe 3d": 9, "the rest": 6}, "shares_of_the_highest_filled_state_percent": {"Yb 4f": 97, "C 2p": 1, "the rest": 1}, "shares_of_the_lowest_empty_state_percent": {"C 2p": 41, "Yb 5d": 22, "Fe 3d": 18, "N 2p": 12, "the rest": 7}}, "ground_state": {"method": "r²SCAN", "program": "our DFT code", "energy_above_hull_meV_per_atom": 0, "magnetic_order": "none"}, "notes_on_the_results": {"notes": ["The highest energy at which Cs 5p holds most of the states is −11.13 eV, and the next band begins 1.00 eV above that."]}, "run_times": {"this_property": ["Our DFT code, r²SCAN single point with density of states (16 atoms, 5×5×5 k-mesh, 9×9×9 k-mesh for the density of states): 14 s on 16 vCPUs (Intel Xeon)."]}}